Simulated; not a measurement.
{"layers_of": "Br", "formula": "Br", "series": "Only the coverage changes.", "face": "TiSi(210)", "about": "Part of a network of reactions for the thermal atomic layer deposition of TiSi on itself. The slab was cut from the crystal at rev-vdW-DF2's lattice (a = 6.520, b = 3.632, c = 4.994 Å), and is 8.2 Å thick, with its lowest 56% of atoms held and Si outermost. In rev-vdW-DF2 it had the lowest surface energy of 38 endings of 9 low-index faces that aren't polar, each in its smallest cell, at chemical potentials midway between those of the film's equilibria with its two neighbouring solids. In rev-vdW-DF2's tests of this slab with Cl, CO and an adatom, a finer k-mesh than the energies' moved an energy of adsorption by up to 0.005 eV (0.3%), a wider cell (where the site was the same) by 0.006 eV (0.4%), and more held layers by 0.03 eV (1.6%), where the percentages are of those energies' mean size.", "method": "Plane-wave PAW DFT in our DFT code. rev-vdW-DF2 made the structures and vibrations, from starts that learned potentials proposed, and r²SCAN+rVV10, optB88-vdW and RPBE are single points on those structures. optB88-vdW is close kin to rev-vdW-DF2, so their agreement shows little. RPBE has no dispersion, so it binds large fragments too weakly, to the slab and to each other. A star marks what is adsorbed. Energies are electronic, with no zero-point energy unless they say so. PET-MAD ran with D3 dispersion. The slab is Ti32Si32, with its lowest 36 atoms held, in a cell of 0.97 nm² by 25 Å, with a dipole correction. Its k-mesh is 2×2 shifted for structures and 3×3 shifted for energies, which are extrapolated from a Gaussian smearing of 0.2 eV. Each energy had a search for lower electronic states. rev-vdW-DF2's also tested for a magnet, and the other methods have spin only where it found one. Each layer is the lowest that was found with every copy whole and touching the slab, and with no atom of the slab over about 1.8 Å from its site. It has to repeat with the cell, so an order that doesn't fit is missed. Copies may not come within bonding distance, of about 1.25 single bonds, except by metal, Si or B atoms, or as bare P. Nothing here tests a layer against breaking up, or against a compound of the film.", "known_errors": ["Against 9 binding energies of H, O and small molecules on Ru, Rh and Ir, derived from measurements, the mean absolute error was 0.33 eV (29% of the mean size) in rev-vdW-DF2, 0.49 (43%) in r²SCAN+rVV10, 0.33 (29%) in optB88-vdW and 0.29 (25%) in RPBE. In rev-vdW-DF2, all of them were too strong. RPBE's error is mostly that of NH₃ and two alkanes, which it binds too weakly or not at all. In rev-vdW-DF2, 7 differences between them of over 0.2 eV (0.61 on average) were 25% off, and 100% had the right sign. So rev-vdW-DF2 missed our pass mark (0.2 eV and 25%, with differences under 50% off and 85% right in sign). Trends between faces are barely tested. No measured case had a halogen, a precursor or a large ligand, or was on Mo or a compound.", "Against the 7 densest layers seen in vacuum on Ru and Rh, the mean absolute error was 0.10 of a layer (17% of the mean size) in rev-vdW-DF2, 0.14 (23%) in r²SCAN+rVV10, 0.10 (17%) in optB88-vdW and 0.08 (14%) in RPBE. Ours end where one more molecule binds by under 30 kT, partly at assumed temperatures, and Cl's and Br's were 56% and 31% too dense in rev-vdW-DF2, though slow sticking may limit the measured ones. Against 2 measured falls of binding with coverage on Ru, the mean absolute error was 0.18 eV (41% of the mean size) in rev-vdW-DF2, 0.15 (34%) in r²SCAN+rVV10, 0.18 (40%) in optB88-vdW and 0.07 (16%) in RPBE. So rev-vdW-DF2 met our pass mark (20% in the layers, and 0.2 eV and 50% in the falls). No measured case was of a large ligand, or on Mo or a compound.", "For 42 random fragments and faces, a search twice as long from another seed differed by 0.010 eV a copy on average over 216 counts (4% of their mean change with coverage), and 0.24 at worst, where no atom of the slab had moved by over 0.8 Å. Where one had, it was 0.037 eV a copy on average over 69 counts (11% of their mean change with coverage), and 0.23 at worst.", "In 54 random cases with no spin in the narrower cells, VASP's r²SCAN+rVV10 gave the changes in a copy's mean energy with coverage within 0.011 eV of this program's on average (2.4% of their mean size), and 0.05 eV at worst."], "search": "At each count the learned potential PET-MAD began 64 to 80 relaxations, of ordered and random arrangements and of changes to the lowest. Another learned potential also ranked the lowest, with short anneals. DFT relaxed up to 7 of each count, and a lower one may exist.", "reaction": "½ Br2(g) → Br*", "how_to_read": "A further copy's energy is the mean for those added since the row before. Structures have z from the clean slab's highest atom. Only the last listed copy vibrates, with everything else still, and it needn't be a typical one.", "clean_face_in_rev-vdW-DF2": {"sides_Å": [[10.96, 0.0], [-4.55, 8.89]], "repeats_of_its_smallest_cell": 2, "work_function_eV": 4.59, "highest_atoms_Å": "Si 6.18 3.92 -0.66; Si 3.90 8.36 -0.66; Si 1.31 2.72 -0.66; Si -0.97 7.17 -0.66; Ti 3.59 3.91 -0.83; Ti 1.31 8.36 -0.83; Ti -0.22 0.63 -0.83; Ti -2.49 5.07 -0.83; Ti 5.59 6.35 -0.42; Ti 7.86 1.90 -0.42; Ti 0.66 5.27 -0.41; Ti 2.94 0.82 -0.42; Si 2.96 6.28 0.00; Si 5.24 1.83 0.00; Si -0.94 3.18 0.00; Si -3.21 7.63 0.00"}, "layers": [{"copies": 1, "per_nm²": 1.0, "each_further_copy_eV": {"rev-vdW-DF2": -2.0, "r²SCAN+rVV10": -2.11, "optB88-vdW": -2.06, "RPBE": -1.66, "range": "0.45 eV, 23% of their mean size (0.11 eV without RPBE)", "signs": "agree"}, "in_rev-vdW-DF2": {"copies_by_their_bonds": {"Br to 1 Ti": 1}, "bonds_to_the_slab_Å": {"Br–Ti": "2.41"}, "mean_bader_charge_e": -0.53, "work_function_eV": 5.05, "largest_move_of_a_slab_atom_Å": 0.3, "the_last_copy's_wavenumbers_cm-1": "35 45 178", "structure_Å": "Br 7.87 1.57 2.27"}}, {"copies": 2, "per_nm²": 2.1, "each_further_copy_eV": {"rev-vdW-DF2": -2.0, "r²SCAN+rVV10": -2.1, "optB88-vdW": -2.06, "RPBE": -1.63, "range": "0.47 eV, 24% of their mean size (0.10 eV without RPBE)", "signs": "agree"}, "mean_of_all_copies_eV": {"rev-vdW-DF2": -2.0, "r²SCAN+rVV10": -2.11, "optB88-vdW": -2.06, "RPBE": -1.64}, "in_rev-vdW-DF2": {"copies_by_their_bonds": {"Br to 1 Ti": 2}, "bonds_to_the_slab_Å": {"Br–Ti": "2.40"}, "to_the_nearest_other_copy_Å": "4.99", "mean_bader_charge_e": -0.5, "work_function_eV": 5.35, "largest_move_of_a_slab_atom_Å": 0.3, "the_last_copy's_wavenumbers_cm-1": "33 45 182", "structure_Å": "Br 7.86 1.62 2.27; Br 5.58 6.07 2.27"}}, {"copies": 4, "per_nm²": 4.1, "each_further_copy_eV": {"rev-vdW-DF2": -1.93, "r²SCAN+rVV10": -2.02, "optB88-vdW": -1.99, "RPBE": -1.55, "range": "0.47 eV, 25% of their mean size (0.09 eV without RPBE)", "signs": "agree"}, "mean_of_all_copies_eV": {"rev-vdW-DF2": -1.96, "r²SCAN+rVV10": -2.06, "optB88-vdW": -2.03, "RPBE": -1.59}, "in_rev-vdW-DF2": {"copies_by_their_bonds": {"Br to 1 Ti": 4}, "bonds_to_the_slab_Å": {"Br–Ti": "2.39"}, "to_the_nearest_other_copy_Å": "4.99", "mean_bader_charge_e": -0.48, "work_function_eV": 5.79, "largest_move_of_a_slab_atom_Å": 0.3, "the_last_copy's_wavenumbers_cm-1": "32 44 185", "structure_Å": "Br 2.66 0.94 2.26; Br 0.39 5.39 2.26; Br 5.53 6.05 2.26; Br 7.80 1.61 2.26"}}, {"copies": 6, "per_nm²": 6.2, "each_further_copy_eV": {"rev-vdW-DF2": -1.71, "r²SCAN+rVV10": -1.8, "optB88-vdW": -1.66, "RPBE": -0.96, "range": "0.84 eV, 55% of their mean size (0.14 eV without RPBE)", "signs": "agree"}, "mean_of_all_copies_eV": {"rev-vdW-DF2": -1.88, "r²SCAN+rVV10": -1.97, "optB88-vdW": -1.9, "RPBE": -1.38}, "in_rev-vdW-DF2": {"copies_by_their_bonds": {"Br to 1 Si and 2 Ti": 4, "Br to 1 Ti": 2}, "bonds_to_the_slab_Å": {"Br–Si": "2.47 to 2.75", "Br–Ti": "2.41 to 2.78"}, "to_the_nearest_other_copy_Å": "3.47 to 3.87", "mean_bader_charge_e": -0.52, "work_function_eV": 5.24, "largest_move_of_a_slab_atom_Å": 0.29, "the_last_copy_is_bonded": "Br to 1 Si and 2 Ti", "the_last_copy's_wavenumbers_cm-1": "78 94 145", "structure_Å": "Br 2.78 0.96 2.27; Br 0.50 5.41 2.27; Br 2.04 9.47 1.71; Br 4.31 5.03 1.71; Br 9.91 1.59 1.63; Br 7.63 6.03 1.63"}}, {"copies": 7, "per_nm²": 7.2, "each_further_copy_eV": {"rev-vdW-DF2": -1.45, "r²SCAN+rVV10": -1.52, "optB88-vdW": -1.49, "RPBE": -0.82, "range": "0.70 eV, 53% of their mean size (0.07 eV without RPBE)", "signs": "agree"}, "mean_of_all_copies_eV": {"rev-vdW-DF2": -1.82, "r²SCAN+rVV10": -1.91, "optB88-vdW": -1.84, "RPBE": -1.3}, "in_rev-vdW-DF2": {"copies_by_their_bonds": {"Br to 1 Si and 2 Ti": 3, "Br to 1 Ti": 2, "Br to 2 Ti": 1, "Br to 1 Si and 1 Ti": 1}, "bonds_to_the_slab_Å": {"Br–Si": "2.44 to 2.87", "Br–Ti": "2.41 to 2.78"}, "to_the_nearest_other_copy_Å": "3.42 to 4.04", "mean_bader_charge_e": -0.51, "work_function_eV": 5.35, "largest_move_of_a_slab_atom_Å": 0.32, "the_last_copy_is_bonded": "Br to 1 Si and 2 Ti", "the_last_copy's_wavenumbers_cm-1": "95 112 156", "structure_Å": "Br 2.37 3.94 1.69; Br 5.62 6.28 2.26; Br -1.28 5.25 1.76; Br 3.01 0.41 2.27; Br 9.99 1.48 1.59; Br 6.59 2.11 2.07; Br 1.64 7.28 1.56"}}, {"copies": 8, "per_nm²": 8.2, "each_further_copy_eV": {"rev-vdW-DF2": -0.7, "r²SCAN+rVV10": -0.74, "optB88-vdW": -0.63, "RPBE": 0.05, "range": "0.79 eV, 149% of their mean size (0.11 eV without RPBE)", "signs": "differ, but only by RPBE's"}, "mean_of_all_copies_eV": {"rev-vdW-DF2": -1.68, "r²SCAN+rVV10": -1.76, "optB88-vdW": -1.69, "RPBE": -1.13}, "in_rev-vdW-DF2": {"copies_by_their_bonds": {"Br to 1 Si and 2 Ti": 4, "Br to 1 Si and 1 Ti": 4}, "bonds_to_the_slab_Å": {"Br–Si": "2.49 to 2.88", "Br–Ti": "2.60 to 2.68"}, "to_the_nearest_other_copy_Å": "3.34", "mean_bader_charge_e": -0.5, "work_function_eV": 5.12, "largest_move_of_a_slab_atom_Å": 0.26, "the_last_copy_is_bonded": "Br to 1 Si and 1 Ti", "the_last_copy's_wavenumbers_cm-1": "70 106 141", "structure_Å": "Br 3.31 2.89 1.61; Br 1.03 7.34 1.61; Br 7.49 5.43 1.60; Br 9.77 0.99 1.60; Br 6.64 2.06 2.09; Br 0.07 4.18 2.09; Br 4.36 6.50 2.09; Br 8.76 8.62 2.09"}}, {"copies": 9, "per_nm²": 9.2, "each_further_copy_eV": {"rev-vdW-DF2": -0.16, "r²SCAN+rVV10": -0.21, "optB88-vdW": -0.2, "RPBE": 0.57, "range": "0.78 eV, 274% of their mean size (0.05 eV without RPBE)", "signs": "differ, but only by RPBE's"}, "mean_of_all_copies_eV": {"rev-vdW-DF2": -1.51, "r²SCAN+rVV10": -1.59, "optB88-vdW": -1.53, "RPBE": -0.94}, "in_rev-vdW-DF2": {"copies_by_their_bonds": {"Br to 1 Si and 1 Ti": 3, "Br to 1 Ti": 2, "Br to 1 Si and 2 Ti": 2, "Br to 1 Si and 3 Ti": 1, "Br to 2 Ti": 1}, "bonds_to_the_slab_Å": {"Br–Si": "2.39 to 2.87", "Br–Ti": "2.45 to 2.98"}, "to_the_nearest_other_copy_Å": "3.14 to 3.39", "mean_bader_charge_e": -0.5, "work_function_eV": 5.34, "largest_move_of_a_slab_atom_Å": 0.44, "the_last_copy_is_bonded": "Br to 1 Si and 1 Ti", "the_last_copy's_wavenumbers_cm-1": "88 104 145", "structure_Å": "Br 4.87 8.88 1.43; Br -1.51 5.66 1.66; Br 7.52 2.53 2.26; Br -2.82 8.85 1.93; Br 3.85 2.86 1.54; Br 5.88 5.73 2.20; Br 0.46 8.64 1.64; Br 0.32 3.14 2.08; Br 2.15 5.96 2.24"}}, {"copies": 10, "per_nm²": 10.3, "each_further_copy_eV": {"rev-vdW-DF2": 0.58, "r²SCAN+rVV10": 0.65, "optB88-vdW": 0.67, "RPBE": 1.4, "range": "0.82 eV, 99% of their mean size (0.09 eV without RPBE)", "signs": "agree"}, "mean_of_all_copies_eV": {"rev-vdW-DF2": -1.3, "r²SCAN+rVV10": -1.37, "optB88-vdW": -1.31, "RPBE": -0.71}, "in_rev-vdW-DF2": {"copies_by_their_bonds": {"Br to 1 Si and 2 Ti": 4, "Br to 1 Ti": 3, "Br to 1 Si and 1 Ti": 2, "Br to 1 Si and 3 Ti": 1}, "bonds_to_the_slab_Å": {"Br–Si": "2.37 to 2.88", "Br–Ti": "2.51 to 2.92"}, "to_the_nearest_other_copy_Å": "3.02 to 3.21", "mean_bader_charge_e": -0.49, "work_function_eV": 5.51, "largest_move_of_a_slab_atom_Å": 0.48, "the_last_copy_is_bonded": "Br to 1 Si and 2 Ti", "the_last_copy's_wavenumbers_cm-1": "109 149 175", "structure_Å": "Br 7.02 4.37 1.48; Br 4.19 6.10 2.24; Br 3.98 2.95 1.40; Br 10.18 1.64 1.56; Br 3.25 0.17 2.36; Br 6.88 7.51 2.15; Br 1.33 4.15 2.34; Br 7.12 1.29 2.44; Br 1.40 7.43 1.49; Br -1.26 5.74 1.61"}}, {"copies": 11, "per_nm²": 11.3, "each_further_copy_eV": {"rev-vdW-DF2": 1.31, "r²SCAN+rVV10": 1.52, "optB88-vdW": 1.33, "RPBE": 2.03, "range": "0.72 eV, 47% of their mean size (0.21 eV without RPBE)", "signs": "agree"}, "mean_of_all_copies_eV": {"rev-vdW-DF2": -1.06, "r²SCAN+rVV10": -1.1, "optB88-vdW": -1.07, "RPBE": -0.46}, "in_rev-vdW-DF2": {"copies_by_their_bonds": {"Br to 1 Ti": 3, "Br to 1 Si": 3, "Br to 1 Si and 2 Ti": 3, "Br to 2 Ti": 2}, "bonds_to_the_slab_Å": {"Br–Si": "2.40 to 2.81", "Br–Ti": "2.41 to 2.93"}, "to_the_nearest_other_copy_Å": "2.95 to 3.24", "mean_bader_charge_e": -0.42, "work_function_eV": 5.7, "largest_move_of_a_slab_atom_Å": 0.51, "the_last_copy_is_bonded": "Br to 1 Si and 2 Ti", "the_last_copy's_wavenumbers_cm-1": "118 132 180", "structure_Å": "Br 2.28 0.83 2.18; Br -0.30 2.73 2.68; Br 2.60 6.85 2.75; Br -4.98 8.47 1.46; Br 7.94 0.91 2.02; Br 0.43 8.60 1.40; Br 7.85 3.94 1.52; Br -0.68 5.82 1.68; Br 5.13 2.51 2.78; Br 5.44 5.53 2.13; Br 2.40 4.05 1.44"}}, {"copies": 12, "per_nm²": 12.3, "each_further_copy_eV": {"rev-vdW-DF2": 0.23, "r²SCAN+rVV10": 0.3, "optB88-vdW": 0.25, "RPBE": 0.93, "range": "0.70 eV, 164% of their mean size (0.07 eV without RPBE)", "signs": "agree"}, "mean_of_all_copies_eV": {"rev-vdW-DF2": -0.96, "r²SCAN+rVV10": -0.99, "optB88-vdW": -0.96, "RPBE": -0.34}, "in_rev-vdW-DF2": {"copies_by_their_bonds": {"Br to 1 Si": 4, "Br to 1 Si and 2 Ti": 4, "Br to 1 Ti": 4}, "bonds_to_the_slab_Å": {"Br–Si": "2.52 to 2.72", "Br–Ti": "2.42 to 2.69"}, "to_the_nearest_other_copy_Å": "2.95 to 3.07", "mean_bader_charge_e": -0.39, "work_function_eV": 5.78, "largest_move_of_a_slab_atom_Å": 0.44, "the_last_copy_is_bonded": "Br to 1 Si", "the_last_copy's_wavenumbers_cm-1": "91 108 125", "structure_Å": "Br -0.36 2.69 2.78; Br 2.90 7.03 2.77; Br 8.10 4.13 1.44; Br 2.25 1.27 1.99; Br 5.56 5.53 2.00; Br 5.82 8.58 1.44; Br 5.18 2.58 2.77; Br 7.84 1.08 2.00; Br -0.02 5.72 1.99; Br 2.61 4.15 1.44; Br 0.33 8.60 1.44; Br -2.63 7.14 2.78"}}], "denser_layers": "With 13 copies PET-MAD's relaxations left no such layer: two copies came within bonding distance (44 starts); one of the slab's atoms left its site (18 starts); a copy rose out of contact with the slab (2 starts). DFT didn't try that count. So the last row is where the search ended, and a real layer may saturate before or after it.", "unevenness": "In rev-vdW-DF2 these counts lie above patches of a thinner and a denser layer: 11 (0.54 eV a cell). Either the copies gather into islands, or the cell or the search missed a lower arrangement.", "lower_structures": ["In rev-vdW-DF2, with 11 in the cell, a start in which one of the slab's atoms left its site ended 4.55 eV a cell lower, so that layer is at best metastable.", "In rev-vdW-DF2, with 12 in the cell, a start in which two copies came within bonding distance ended 0.12 eV a cell lower, so that layer is at best metastable."], "whether_the_methods_agree_on_further_copies": {"margin_eV": 0.05, "on_each_member's_sign": {"agree": 8, "disagree": 1, "too_close_to_tell": 1}, "on_each_pair's_order": {"agree": 44, "disagree": 0, "too_close_to_tell": 1}}, "run_times": ["a search for a fragment's layers with the learned potential PET-MAD (78 atoms): 2,052 s on 16 vCPUs (Intel Xeon).", "anneals by molecular dynamics, and relaxations with a learned potential, and not DFT, 10 runs (65 to 76 atoms): 94 to 141 s each on one shared H100.", "relaxations with a learned potential, and not DFT, 10 runs (65 to 76 atoms): 1 to 3 s each on one shared H100.", "rev-vdW-DF2 relaxation of a slab in our DFT code, 44 runs (64 to 76 atoms): 27 to 327 s each on 16 vCPUs (AMD EPYC, Intel Xeon).", "rev-vdW-DF2 single point on a slab in our DFT code, with a search for lower electronic states, 12 runs (64 to 76 atoms): 60 to 618 s each on 16 vCPUs (AMD EPYC, Intel Xeon).", "r²SCAN+rVV10 single point on a slab in our DFT code, with a search for lower electronic states, 11 runs (64 to 76 atoms): 83 to 346 s each on 16 vCPUs (AMD EPYC, Intel Xeon).", "optB88-vdW single point on a slab in our DFT code, with a search for lower electronic states, 11 runs (64 to 76 atoms): 22 to 100 s each on 16 vCPUs (AMD EPYC, Intel Xeon).", "RPBE single point on a slab in our DFT code, with a search for lower electronic states, 11 runs (64 to 76 atoms): 23 to 53 s each on 16 vCPUs (AMD EPYC, Intel Xeon).", "rev-vdW-DF2 force constants of an adsorbate by finite differences in our DFT code, 10 runs (65 to 76 atoms): 57 to 171 s each on 16 vCPUs (AMD EPYC, Intel Xeon)."]}